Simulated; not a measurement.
{"formula": "HgCdS2", "space_group": "Pna2_1", "property": "point defect", "of": {"defect": "La on Hg's site"}, "method": {"name": "r²SCAN+rVV10 supercell at one k-point, searched from several starting structures in PBEsol, corrected for its size, and set against HSE06's band edges", "program": "VASP 6.6.1, with our DFT code for the band edges and the permittivity, and pydefect 0.10.1 for the correction"}, "notes": ["Charges from +1 to −1 were calculated, in a supercell of 48 atoms whose images lie 9.9 Å apart. There, at one mean-value k-point, away from Γ, VASP relaxed eleven defect structures with PBEsol, and then, with r²SCAN+rVV10, the best at each charge that the defect held. A relaxation stops, often at its first step in the second functional, once it is predicted to gain under 4 meV more in the first or 8 meV in the second, and that gain is counted. One that runs out of steps may have up to 50 meV left. The size correction (after Kumagai and Oba) uses a static permittivity of 12.5 to 13.8 by axis.", "Only the nearest neighbours are listed, so longer bonds may be left out.", "The remaining notes are on the crystal's structure and ground state.", "Without spin–orbit coupling, a narrow gap in r²SCAN+rVV10 of a compound of Sb, Te, Hg or Tl can be too wide as well as too narrow."], "caution": "Some of these results are doubtful; see the notes after them.", "values": {"host_band_gap_eV": 1.32, "stable_charges": [1, 0], "transition_levels": [{"charges": "+1/0", "above_valence_band_eV": 1.31, "below_conduction_band_eV": 0.01, "kind": "shallow donor"}], "formation_energy_with_fermi_level_at_valence_band_top_eV": {"+1": 0.1, "0": 1.41}, "formation_energy_with_fermi_level_in_mid_gap_eV": 0.76, "growth_for_these_energies": {"favours_the_defect": "most", "chemical_potentials_from_elements_at_0_K_eV": {"La": -5.62, "Hg": 0.0}, "in_equilibrium_with": ["the phases into which the crystal would decompose, in its place", "elemental Hg", "solid HgS from the Materials Project", "solid La₂S₃ from the Materials Project"]}}, "structure": {"cell": {"a": 7.2, "b": 8.304, "c": 6.777}, "sites": [["Hg", "4a", 0.0834, 0.1245, 0], ["Cd", "4a", 0.0838, 0.6245, 0.0002], ["S", "4a", 0.0821, 0.6237, 0.6261], ["S", "4a", 0.0844, 0.1269, 0.6224]], "relaxed_in": "r²SCAN+rVV10", "starting_structure": "a calculated one from the Alexandria database"}, "ground_state": {"method": "r²SCAN+rVV10", "program": "our DFT code", "energy_above_hull_meV_per_atom": 25, "magnetic_order": "none"}, "notes_on_the_results": {"notes": ["Aligned by the mean electrostatic potential, HSE06's valence-band top lies 0.35 eV below r²SCAN+rVV10's, and its conduction-band bottom 0.29 eV above r²SCAN+rVV10's, whose gap is 0.69 eV with the supercell's settings. These values leave out spin–orbit coupling, which narrows the ground state's gap by 0.03 eV. Unless it is said below, a deep level stays put while those edges move, so its depth changes by that edge's shift.", "The level (+1/0) is shallow: no deeper state of its electron was found by a search that began in PBEsol, and a hydrogen-like model with a calculated band mass of 0.11 free-electron masses binds it by under 0.01 eV.", "At a charge of +1, it has 4 S at 2.75 to 2.77 Å, where Hg had 4 S at 2.55 Å.", "These energies put the crystal 25 meV per atom above its competing phases of other formulas, which is within the functional's error, so it is taken as level with them, which narrows the chemical potentials' range or fixes them.", "Where La has a partly filled d or f shell, its levels are less sure, since r²SCAN misplaces such a shell. At a charge of −1 the extra electrons spread widely from each of the search's usual starting structures that settled in PBEsol, whose conduction band lies too low. So four distorted starting structures were relaxed again at a k-point where that band lies 0.55 eV higher. The lowest structure that kept those electrons localised was relaxed in r²SCAN+rVV10 at the usual k-point, and kept them there too.", "With the Fermi level at the valence-band top, the formation energy is 3.70 eV at a charge of −1. By these runs that charge is never stable, and in a larger cell the defect may not keep it."], "on_the_method": {"known_error": "Twenty donors' levels were 0.15 eV from measured ones on average, but the seven deeper than 0.1 eV were 0.4 off and the worst 1.4; formation energies were 0.5 eV off for Schottky and Frenkel pairs, nearly all in halides, and a like calculation of neutral oxygen vacancies was 0.8 eV off."}}, "run_times": {"this_property": ["Our DFT code, r²SCAN single point, 2 runs (16 atoms): 27 s (36 k-points) and 38 s (96 k-points) on 4 vCPUs (AMD EPYC).", "Our DFT code, r²SCAN single point with band energies (16 atoms, 72 k-points, bands at 93 k-points): 34 s on 16 vCPUs (AMD EPYC).", "Our DFT code, r²SCAN single point with band energies (16 atoms, 72 k-points, bands at 4 k-points): 43 s on 4 vCPUs (AMD EPYC).", "Our DFT code, HSE06 single point (16 atoms, 54 k-points): 2.0 min on 32 vCPUs (AMD EPYC).", "Our DFT code, r²SCAN single point with band energies (16 atoms, 54 k-points, bands at 4 k-points): 18 s on 4 vCPUs (AMD EPYC).", "Our DFT code, r²SCAN DFPT Γ-point phonons, permittivity and Born charges with their ground state (16 atoms, 96 k-points, further k-points of its own for the field's response): 5.4 min on 16 vCPUs (AMD EPYC).", "pydefect, finite-size charge corrections, 11 runs: 2 to 3 s each on 4 vCPUs (AMD EPYC), summing to 26 s.", "Its runs, timed or not, include those on the perfect crystal, and any on an element, but not those behind its hull of competing phases."]}}